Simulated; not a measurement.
{"formula": "Ti5Zn2C3", "space_group": "R-3m", "property": "Bader charges", "method": {"name": "r²SCAN, with Bader's analysis of the density", "program": "our DFT code", "known_error": "In our tests on over 100 crystals, our DFT code's and VASP's mean charges of an element differed by 0.01 e in the median, and by about 0.3 e at most, in perchlorates, where our DFT code's match a calculation with all the electrons."}, "notes": ["Sites are numbered by element in the order of the structure's list, and are given only where an element's atoms differ by 0.05 e or more.", "A Bader charge is not an oxidation state: in a salt it's usually smaller, and in an alloy it also counts how the atoms share the space.", "Our own script averages the atoms' charges, and gives any maximum of the density on a bond between two like atoms of a non-metal or metalloid to those atoms.", "Electrons between the atoms, as in an electride, count as an atom's unless the density has a maximum there."], "values": {"mean_charges_e": {"Ti": 1.55, "Zn": -0.89, "C": -2.0}, "charges_of_unlike_sites_e": {"Ti1": 1.74, "Ti2": 1.49, "Ti3": 1.52, "C1": -2.08, "C2": -1.96}, "mean_basin_volumes_Å3": {"Ti": 9.6, "Zn": 21.7, "C": 12.9}}, "structure": {"cell": {"a": 3.056, "c": 48.248}, "sites": [["Ti", "3a", 0, 0, 0], ["Ti", "6c", 0, 0, 0.1906], ["Ti", "6c", 0, 0, 0.284], ["Zn", "6c", 0, 0, 0.0962], ["C", "3b", 0, 0, 0.5], ["C", "6c", 0, 0, 0.3603]], "relaxed_in": "r²SCAN", "starting_structure": "a calculated one, made by putting other elements into a structure from the Materials Project or the Crystallography Open Database and relaxing it with the learned potential PET-OMat"}, "ground_state": {"method": "r²SCAN", "program": "our DFT code", "energy_above_hull_meV_per_atom": 44, "magnetic_order": "none"}, "run_times": {"this_property": ["Our DFT code, r²SCAN single point with Bader charges (10 atoms, 676 k-points): 22 s on 4 vCPUs (AMD EPYC)."]}}